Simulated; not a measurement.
{"formula": "Ba2CuGa4Ge3", "space_group": "P-4m2", "property": "electric field gradients and quadrupole couplings", "method": {"name": "r²SCAN", "program": "dft", "known_error": "In our tests on 74 crystals, 83 quadrupole couplings of various elements lay typically 10% from the measured ones, and within 25% four times in five, though small ones can be far off."}, "notes": ["The gradients are for atoms at rest. Vzz is the tensor's principal value of largest size. A coupling is the size of eQVzz/h, for the isotope's tabulated quadrupole moment Q (Stone, IAEA, INDC(NDS)-0833, 2021). A site's number counts its element's sites in the structure's order."], "values": {"sites": {"Ba": {"Vzz_1e21_V_per_m2": -3.4, "asymmetry": 0.28, "isotope": "137Ba", "quadrupole_coupling_size_MHz": 19.4, "highest_NQR_line_MHz": 9.82}, "Cu": {"Vzz_1e21_V_per_m2": -2.99, "asymmetry": 0.0, "Vzz_axis": "along c", "isotope": "63Cu", "quadrupole_coupling_size_MHz": 15.9, "highest_NQR_line_MHz": 7.96}, "Ga1": {"Vzz_1e21_V_per_m2": -3.52, "asymmetry": 0.0, "isotope": "69Ga", "quadrupole_coupling_size_MHz": 14.5, "highest_NQR_line_MHz": 7.27}, "Ga2": {"Vzz_1e21_V_per_m2": -3.41, "asymmetry": 0.0, "isotope": "69Ga", "quadrupole_coupling_size_MHz": 14.1, "highest_NQR_line_MHz": 7.06}, "Ga3": {"Vzz_1e21_V_per_m2": -5.89, "asymmetry": 0.15, "isotope": "69Ga", "quadrupole_coupling_size_MHz": 24.4, "highest_NQR_line_MHz": 12.2}, "Ge1": {"Vzz_1e21_V_per_m2": -12.3, "asymmetry": 0.0, "isotope": "73Ge", "quadrupole_coupling_size_MHz": 58.2, "highest_NQR_line_MHz": 9.7}, "Ge2": {"Vzz_1e21_V_per_m2": 0.06, "asymmetry": 0.15, "isotope": "73Ge", "quadrupole_coupling_size_MHz": 0.298, "highest_NQR_line_MHz": 0.05}}}, "structure": {"cell": {"a": 4.62, "c": 10.382}, "sites": [["Ba", "2g", 0, 0.5, 0.2445], ["Cu", "1a", 0, 0, 0], ["Ga", "1c", 0.5, 0.5, 0.5], ["Ga", "1d", 0, 0, 0.5], ["Ga", "2g", 0, 0.5, 0.8829], ["Ge", "1b", 0.5, 0.5, 0], ["Ge", "2g", 0, 0.5, 0.6279]], "relaxed_in": "r²SCAN", "starting_structure": "a calculated one from the Alexandria database"}, "ground_state": {"method": "r²SCAN", "program": "dft", "energy_above_hull_meV_per_atom": 95, "magnetic_order": "none"}, "notes_on_the_results": {"notes": ["By Löwdin's projections, Cu's d orbitals hold 9.73 electrons, and dxy + dx²−y² − (dxz + dyz)/2 − dz² is 0.00, with z along the axis of Vzz. These counts move charge from anions to cations, so they compare only between sites with like neighbours, and to about 0.03 electron. A positive imbalance makes Vzz more positive, but uneven p orbitals, which aren't counted, often outweigh it.", "At Ba, Ga1, Ga2, Ga3, Ge1 and Ge2, a coarser mesh of k-points may change the gradient by up to a quarter, or by 0.04 × 10²¹ V/m² where it is small."]}, "run_times": {"this_property": ["r²SCAN single point with electric field gradients (10 atoms, 1,800 k-points): 29 s on 16 vCPUs (AMD EPYC).", "r²SCAN single point with electric field gradients (10 atoms, 800 k-points): 50 s on 4 vCPUs (AMD EPYC).", "r²SCAN single point (10 atoms, 384 k-points): 60 s on 4 vCPUs (AMD EPYC).", "Together these used 15 vCPU-minutes."]}}